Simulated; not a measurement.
{"series": "Cd on Mg's site in different crystals", "what_changes": "the host, in order of its band gap", "about": "These values are gathered from the members' own records, and the series may have further members that aren't given here. A pair of members is compared in the methods that have both. The methods disagree on it if two put it in opposite orders, each by more than any stated margin, and it's otherwise too close to tell if one is within that margin. Signs are counted likewise. A percentage is null where the mean size is within the margin. Agreement between methods doesn't show that they're right.", "quantities": [{"quantity": "the donor level, at which it stops being positive, in eV below the conduction-band bottom", "methods_and_checks": ["Each member is one guest atom in a supercell at one k-point, corrected for the cell's size, and usually by a larger cell in r²SCAN, which in narrow gaps has four. With VASP its structures were searched for in PBEsol and relaxed in r²SCAN, with rVV10 where that is named. The hybrids HSE06 and DD-RSH-CAM, in our DFT code, start mainly from those and from each other's, and r²SCAN's levels are set against HSE06's band edges, so the three aren't independent. Spin–orbit coupling is left out. Where an element has several sites, members may be on different ones. A value that isn't settled is left out, and the members' own records have further doubts. On 104 measured levels r²SCAN was 14% of the gap off on average, which passed our mark. It missed on 3d metals on a site and in Ge. On 105 measured levels HSE06 was 13% of the gap off on average, which passed our mark. It missed on 3d metals on a site, on interstitials and in Ge. On 98 measured levels DD-RSH-CAM was 16% of the gap off on average, which passed our mark. It missed on 3d metals on a site, on interstitials, in Ge, on single acceptors, on interstitial hydrogen and on 3d metals. The tests of the method as it's run here weren't blind: the calculation, and our rules for which values count, were refined after results on those cases had been seen, though nothing was fitted to them. In earlier blind tests against measurement, all three passed our mark on hydrogen and missed it on single donors, and r²SCAN passed it on 3d metals and missed it on single acceptors. A level in the gap is never negative, so the tally of signs says nothing here."], "members": [{"member": "MgZn7Se8 (F-43m)", "note": "None was found in each method."}, {"member": "MgZn3Se4 (P-43m)", "note": "None was found in each method."}, {"member": "MgZnSe2 (P-4m2)", "note": "It is (+2/0) in DD-RSH-CAM. None was found in r²SCAN+rVV10 and HSE06.", "DD-RSH-CAM": 3.7}, {"member": "MgZnO2 (Pmc2_1)", "note": "It rests on a trapped carrier's orbital in r²SCAN. None was found in HSE06.", "r²SCAN": 3.58, "DD-RSH-CAM": 4.5}, {"member": "MgAl2O4 (Fd-3m)", "note": "It rests on a trapped carrier's orbital in r²SCAN. It isn't settled in HSE06.", "r²SCAN": 6.3, "DD-RSH-CAM": 7.74}, {"member": "MgF2 (P4_2/mnm)", "note": "None is counted, though there may be one, in r²SCAN. It isn't settled in HSE06 and DD-RSH-CAM."}], "agreement": {"margin": 0.05, "r²SCAN against DD-RSH-CAM": {"on_each_member's_sign": {"agree": 2, "disagree": 0}, "on_each_pair's_order": {"agree": 1, "disagree": 0}, "mean_difference": -1.18, "mean_absolute_difference_as_percent_of_the_mean_size": 19.3, "mean_absolute_difference_in_changes_between_members_as_percent_of_their_mean_size": 16.0}}}, {"quantity": "the acceptor level, at which it turns negative, in eV above the valence-band top", "methods_and_checks": ["Each member is one guest atom in a supercell at one k-point, corrected for the cell's size, and usually by a larger cell in r²SCAN, which in narrow gaps has four. With VASP its structures were searched for in PBEsol and relaxed in r²SCAN, with rVV10 where that is named. The hybrids HSE06 and DD-RSH-CAM, in our DFT code, start mainly from those and from each other's, and r²SCAN's levels are set against HSE06's band edges, so the three aren't independent. Spin–orbit coupling is left out. Where an element has several sites, members may be on different ones. A value that isn't settled is left out, and the members' own records have further doubts. On 104 measured levels r²SCAN was 14% of the gap off on average, which passed our mark. It missed on 3d metals on a site and in Ge. On 105 measured levels HSE06 was 13% of the gap off on average, which passed our mark. It missed on 3d metals on a site, on interstitials and in Ge. On 98 measured levels DD-RSH-CAM was 16% of the gap off on average, which passed our mark. It missed on 3d metals on a site, on interstitials, in Ge, on single acceptors, on interstitial hydrogen and on 3d metals. The tests of the method as it's run here weren't blind: the calculation, and our rules for which values count, were refined after results on those cases had been seen, though nothing was fitted to them. In earlier blind tests against measurement, all three passed our mark on hydrogen and missed it on single donors, and r²SCAN passed it on 3d metals and missed it on single acceptors. A level in the gap is never negative, so the tally of signs says nothing here."], "members": [{"member": "MgZn7Se8 (F-43m)", "note": "None was found in each method."}, {"member": "MgZn3Se4 (P-43m)", "note": "None was found in each method."}, {"member": "MgZnSe2 (P-4m2)", "note": "None was found in r²SCAN+rVV10 and HSE06. None is counted, though there may be one, in DD-RSH-CAM."}, {"member": "MgZnO2 (Pmc2_1)", "note": "None was found in r²SCAN and HSE06. None is counted, though there may be one, in DD-RSH-CAM."}, {"member": "MgAl2O4 (Fd-3m)", "note": "None was found in r²SCAN. It isn't settled in HSE06.", "DD-RSH-CAM": 9.05}, {"member": "MgF2 (P4_2/mnm)", "note": "It is (0/−2) in r²SCAN. It isn't settled in HSE06.", "r²SCAN": 8.78, "DD-RSH-CAM": 12.45}]}, {"quantity": "formation energy from the elements at 0 K, with the Fermi level in mid-gap, in eV", "methods_and_checks": ["The guest comes from its element at 0 K, and any atom that it replaces returns to its own, so no compound limits their chemical potentials. The Fermi level is in the middle of HSE06's gap, and each method has its own lowest charge there. The elements have r²SCAN's structures and magnetic orders in each method, but for weak moments and moves worth under 0.05 eV, and any change that r²SCAN found in a larger supercell is added in each. Unless it's noted otherwise, the r²SCAN and rev-vdW-DF2 values are VASP's, shifted by our DFT code's difference from it on single points in r²SCAN. The HSE06 value comes from the same code and supercells as its levels, with no dispersion forces. The rev-vdW-DF2 value comes from single points in VASP on r²SCAN's structures and spins, at each charge within 0.5 eV of the lowest in r²SCAN. HSE06's and rev-vdW-DF2's formation energies haven't been checked against measurements."], "members": [{"member": "MgZn7Se8 (F-43m)", "r²SCAN": 1.48, "HSE06": 1.4, "rev-vdW-DF2": 1.51}, {"member": "MgZn3Se4 (P-43m)", "r²SCAN": 1.41, "HSE06": 1.34, "rev-vdW-DF2": 1.43}, {"member": "MgZnSe2 (P-4m2)", "r²SCAN+rVV10": 1.43, "HSE06": 1.34, "rev-vdW-DF2": 1.44}, {"member": "MgZnO2 (Pmc2_1)", "r²SCAN": 3.58, "HSE06": 3.64, "rev-vdW-DF2": 3.71}, {"member": "MgAl2O4 (Fd-3m)", "r²SCAN": 4.09, "rev-vdW-DF2": 4.21}], "agreement": {"margin": 0.1, "all methods": {"on_each_member's_sign": {"agree": 5, "disagree": 0}, "on_each_pair's_order": {"agree": 6, "disagree": 0, "too_close_to_tell": 3}}, "r²SCAN against rev-vdW-DF2": {"on_each_member's_sign": {"agree": 4, "disagree": 0}, "on_each_pair's_order": {"agree": 5, "disagree": 0, "too_close_to_tell": 1}, "mean_difference": -0.075, "mean_absolute_difference_as_percent_of_the_mean_size": 2.8, "mean_absolute_difference_in_changes_between_members_as_percent_of_their_mean_size": 4.0}, "HSE06 against rev-vdW-DF2": {"on_each_member's_sign": {"agree": 4, "disagree": 0}, "on_each_pair's_order": {"agree": 3, "disagree": 0, "too_close_to_tell": 3}, "mean_difference": -0.0925, "mean_absolute_difference_as_percent_of_the_mean_size": 4.6, "mean_absolute_difference_in_changes_between_members_as_percent_of_their_mean_size": 1.9}}}]}